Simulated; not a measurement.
{"formula": "Sr2ThZrN4", "space_group": "P2/m", "property": "spin–orbit splittings at the band edges", "method": {"name": "r²SCAN with spin–orbit coupling", "program": "dft", "known_error": "In our tests on 11 semiconductors with no atom heavier than tellurium, r²SCAN's split-off energies were typically 5% under the measured ones (in Carrier and Wei, arXiv:cond-mat/0403409), while its gaps are usually too narrow, and its spin splittings have had only one test against measurement (Sakano et al., arXiv:1205.3005)."}, "notes": ["The bands, and so the gap, were made self-consistent with spin–orbit coupling, with no atom moved.", "The crystal has an inversion, which with time reversal keeps every level twofold, so no band's spins are split.", "Coordinates of k are in the reciprocal axes of the conventional cell.", "The remaining notes are on the crystal's structure and ground state.", "The ground state's two gaps alone don't show whether spin–orbit coupling has inverted the bands.", "With spin–orbit coupling a gap in r²SCAN is usually too narrow, unless the bands are inverted, so it needn't be nearer the real one than the gap without."], "caution": "Some of these results are doubtful; see the notes after them.", "values": {"r²SCAN_gap_without_the_coupling_eV": 0.43, "r²SCAN_gap_with_the_coupling_eV": 0.25, "valence_top_at": "zone-boundary point k = (0.5, 0.5, −0.5)", "conduction_bottom_at": "zone-boundary point k = (0.5, 0.5, −0.5)", "valence_spin_splitting_meV": 0, "valence_spin_splitting_coefficient_α_eV_Å": 0, "conduction_spin_splitting_meV": 0, "conduction_spin_splitting_coefficient_α_eV_Å": 0}, "structure": {"cell": {"a": 6.159, "b": 3.559, "c": 6.326, "beta": 108.79}, "sites": [["Sr", "1a", 0, 0, 0], ["Sr", "1e", 0.5, 0.5, 0], ["Th", "1f", 0, 0.5, 0.5], ["Zr", "1g", 0.5, 0, 0.5], ["N", "2m", 0.2553, 0, 0.7046], ["N", "2n", 0.2763, 0.5, 0.2946]], "relaxed_in": "r²SCAN", "starting_structure": "a calculated one from the Alexandria database"}, "ground_state": {"method": "r²SCAN", "program": "dft", "energy_above_hull_meV_per_atom": 51, "magnetic_order": "none"}, "notes_on_the_results": {"notes": ["In so narrow a gap the coupling may have inverted the bands, which this calculation doesn't check.", "Without the coupling, the valence edge at the zone-boundary point k = (0.5, 0.5, −0.5) has three levels within 590 meV. With it, the second pair of levels there lies 434 meV lower than the first, and the third 1.01 eV lower. The closest fit to one threefold level has a split-off energy of 678 meV. That doesn't count as a value, since levels so far apart may be unrelated, and fit by chance.", "Without the coupling, the conduction edge isn't a threefold level that lies clear of the other bands, so it gets no split-off energy.", "The remaining notes are on the crystal's structure and ground state.", "In r²SCAN, a gap as narrow as this crystal's is often half the real one, or less."]}, "run_times": {"this_property": ["r²SCAN+SOC single point with band energies (8 atoms, 120 k-points, with a search for the band edges over many further k-points): 12 s on 16 vCPUs (Intel Xeon)."]}}